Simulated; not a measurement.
{"material": "amorphous SiO₂/largely crystalline HfO₂ with an oxide layer of W", "family": "dipole layers between amorphous silica and largely crystalline hafnia", "design": {"dopant": "W", "codopant": null, "share": 50}, "added_cations_1e14_per_cm2": {"W": 7.26}, "method": "Learned potentials made this structure. NEP89 quenched the two films, and PET-MAD relaxed them, and then, with every mass set to 25 u, melted the middle of the stack at 5000 K, held it at 3200 K for 4.5 ps, cooled it to 1400 K in 9 ps and then to 100 K, and relaxed it. r²SCAN at 500 eV (PAW, Γ point, dipole correction) then relaxed it for up to 12 steps, towards 0.12 eV/Å. Atoms tagged 0 stayed where the potentials put them, and those tagged 2 moved as one body. The undoped stacks' and crystalline oxides' values were calculated beforehand in the DFT code, with the same PAW files. A threshold shift is the vacuum step of a blank, which is the same stack with a layer of HfO₂, less this stack's.", "check_against_measurements": "This method missed its check: for six elements, differences between mean shifts were 0.32 V off, where 0.25 was allowed and predicting no change gives 0.44. That supports a large change's direction, and not its size. The other quantities are unchecked. No measured shift was compared for W.", "limits": "There is no silicon channel, gate metal or fixed charge, and the layer was put at the interface by hand. The potentials have no explicit long-range electrostatics. PET-MAD's energies favour large dipoles more than r²SCAN's do, so it probably exaggerates differences between layers. The slab's free faces can set its gap. The melt's height is fixed by an assumed volume for each oxide, which the added thickness mostly repeats.", "note": "This is one small glass. Its step scatters from glass to glass by 0.6 to 1.2 V, depending on the layer, so only the mean of many is a prediction. A state's shares are as the DFT code divides it among the atoms, and another division would give other shares.", "zero_of_the_shifts": "The blank only adds HfO₂ to HfO₂, which should shift nothing, yet its vacuum step lies 0.26 ± 0.05 V from that of the stack with no layer, for an unknown cause. So the zero of these shifts is unsure by about that much, and those from the blank were mostly more negative than the measured ones. This layer's mean shift is negative from the blank and positive from the stack with no layer, so the calculation doesn't show which way it moves a threshold.", "threshold_shift_of_all_cells_V": {"mean": -0.239, "standard_error": 0.08, "cells": 127, "mean_from_the_stack_with_no_layer": 0.022}, "r2SCAN": {"vacuum_step_hafnia_less_silica_eV": -0.448, "slab_gap_eV": 2.204, "highest_filled_state_shares": {"Si": 0.0, "O": 0.96, "Hf": 0.04, "W": 0.0}, "lowest_empty_state_shares": {"Si": 0.0, "O": 0.38, "Hf": 0.03, "W": 0.59}, "threshold_shift_V": -1.025, "largest_force_left_eV_per_angstrom": 0.105, "dopants": {"W": {"effective_coordination_number": 4.28, "oxygen_bond_angstrom": 1.818, "share_of_its_oxygens_on_Si": 0.03, "share_of_its_oxygens_on_Hf": 0.72}}, "Si_O_Si_bridges": 47, "oxygens_on_one_Si": 2, "O_O_bonds": 0}, "structure_from_the_learned_potentials": {"cell_angstrom": [10.5, 10.5, 31.0], "elements": "Si Si O O O O O Si O O Si O O O Si O O O Si O O Si Si O O O O Si O O O O Si O Si O Si O Si O O O O O Si O Si Si Si O O Si Si O O O O O O Si O O O O O Si O Si Si O Si O O O O Hf O Hf Hf Hf O O O O O O Hf Hf Hf O O O Hf Hf Hf O O O O O Hf O O O O Hf Hf O O Hf O Hf O O O Hf Hf O O O Hf Hf O O Hf O Hf Hf O Hf O Hf O O O O O O O O O O O O O O W O O W W W O O W O O O O O W O W O O O O O O O O W O O O O", "tags": "00011101010000001100100100011011000111101101111110000000010110110001011022212212211211211212211211212222111122221212121212111122212211111111222211111111111111111111111111111111", "positions_angstrom": [[7.484, 8.54, 6.309], [7.099, 0.85, 6.297], [1.597, 6.34, 5.966], [5.701, 0.544, 12.037], [5.593, 4.441, 12.22], [8.35, 10.486, 11.555], [4.735, 9.194, 8.975], [1.458, 7.944, 11.102], [6.748, 2.186, 5.431], [0.362, 0.633, 11.047], [2.865, 2.581, 6.434], [6.34, 3.605, 7.541], [8.898, 7.745, 6.355], [1.711, 3.65, 5.997], [1.023, 4.974, 6.608], [5.766, 0.5, 7.197], [2.993, 4.995, 12.759], [8.202, 4.77, 12.052], [5.43, 6.338, 6.072], [4.28, 2.982, 5.794], [7.18, 2.472, 11.156], [6.027, 9.98, 8.447], [9.657, 0.68, 8.127], [9.997, 2.971, 11.584], [5.428, 6.012, 7.687], [2.886, 7.628, 7.923], [1.308, 4.886, 8.21], [4.043, 4.018, 11.993], [1.535, 6.551, 10.287], [9.919, 5.189, 6.416], [6.68, 0.345, 9.631], [0.324, 5.314, 12.676], [6.574, 5.019, 8.324], [10.076, 2.051, 8.922], [5.82, 3.424, 6.0], [1.673, 2.782, 10.249], [7.017, 0.851, 11.118], [3.848, 2.494, 12.552], [1.741, 5.967, 13.202], [6.456, 7.503, 5.643], [3.836, 1.283, 10.259], [9.949, 5.065, 10.15], [7.07, 8.876, 7.857], [1.988, 7.465, 12.551], [6.91, 4.079, 11.341], [6.632, 4.751, 9.893], [9.769, 4.568, 11.686], [4.177, 1.078, 11.842], [9.732, 9.999, 10.801], [3.097, 2.569, 8.033], [2.08, 8.963, 5.837], [1.762, 10.338, 6.668], [2.645, 7.499, 6.319], [8.332, 1.097, 7.317], [2.472, 10.2, 8.111], [7.482, 9.965, 5.497], [10.321, 6.966, 8.367], [2.51, 8.882, 10.326], [4.007, 6.961, 5.629], [0.548, 5.837, 9.27], [8.117, 9.899, 18.368], [2.395, 1.121, 5.913], [9.44, 9.984, 9.202], [3.876, 3.921, 10.352], [0.201, 0.15, 6.997], [9.241, 6.435, 7.246], [7.943, 5.784, 7.937], [0.24, 2.125, 10.432], [3.154, 8.936, 8.845], [10.458, 8.601, 11.23], [3.144, 2.643, 9.636], [5.884, 4.93, 5.345], [5.556, 4.17, 23.639], [5.558, 7.671, 23.632], [8.083, 0.677, 23.833], [9.026, 6.893, 21.049], [8.08, 7.675, 23.83], [4.299, 0.67, 25.216], [5.073, 1.096, 21.539], [9.549, 4.173, 25.228], [2.829, 7.667, 23.823], [9.92, 6.716, 16.456], [3.849, 0.269, 20.209], [0.308, 0.683, 23.635], [0.059, 4.489, 18.869], [9.966, 0.936, 16.193], [4.3, 4.168, 25.222], [6.169, 2.703, 18.688], [0.116, 0.238, 21.595], [5.589, 2.422, 25.596], [5.213, 3.489, 14.802], [0.305, 4.171, 23.645], [9.549, 7.674, 25.217], [1.4, 7.699, 16.192], [6.298, 4.1, 21.459], [3.15, 2.416, 25.651], [9.944, 1.978, 18.433], [9.053, 1.357, 20.959], [0.341, 9.425, 25.579], [4.688, 5.338, 21.119], [1.717, 9.421, 24.112], [0.307, 7.669, 23.634], [2.833, 0.674, 23.826], [3.15, 9.418, 25.637], [5.466, 4.196, 17.507], [7.802, 10.086, 20.529], [2.824, 3.91, 21.194], [0.274, 7.329, 20.419], [8.399, 5.928, 25.65], [9.552, 0.674, 25.22], [5.56, 0.681, 23.637], [1.713, 2.421, 24.125], [1.68, 6.294, 14.776], [5.589, 9.422, 25.584], [2.59, 3.866, 19.092], [6.965, 5.923, 24.121], [5.235, 8.032, 16.246], [8.081, 4.174, 23.842], [4.959, 3.008, 20.226], [3.151, 5.923, 25.648], [2.083, 7.722, 21.025], [6.968, 9.425, 24.12], [7.525, 3.664, 19.822], [6.626, 9.694, 15.913], [3.522, 9.951, 18.519], [2.14, 5.763, 21.81], [4.298, 7.668, 25.211], [1.713, 5.918, 24.124], [8.402, 9.424, 25.648], [9.69, 3.263, 20.344], [0.34, 5.925, 25.596], [6.965, 2.424, 24.127], [1.663, 9.443, 21.986], [5.118, 1.145, 17.587], [6.434, 9.979, 21.876], [3.599, 2.416, 22.198], [0.999, 2.764, 21.192], [7.06, 6.979, 16.574], [5.394, 6.719, 18.971], [7.236, 8.016, 20.462], [8.401, 2.423, 25.655], [5.589, 5.922, 25.588], [0.341, 2.42, 25.599], [2.83, 4.17, 23.839], [8.76, 2.866, 14.743], [4.272, 8.041, 21.151], [6.666, 0.06, 17.463], [0.296, 9.157, 17.172], [6.711, 2.305, 22.09], [0.319, 0.332, 17.897], [1.486, 4.424, 17.784], [4.493, 4.416, 16.027], [9.363, 4.966, 21.292], [2.823, 3.807, 16.403], [8.472, 6.139, 17.28], [0.366, 10.323, 19.614], [3.523, 0.599, 15.252], [6.509, 0.907, 19.635], [5.41, 9.17, 18.033], [8.585, 6.481, 18.997], [3.211, 9.739, 14.29], [1.556, 9.126, 14.678], [9.215, 2.61, 16.355], [8.321, 4.358, 17.051], [6.993, 5.998, 21.844], [1.85, 6.132, 17.549], [9.306, 9.268, 21.644], [2.553, 8.441, 19.233], [3.262, 8.535, 16.595], [3.234, 10.444, 12.581], [4.597, 6.178, 15.666], [5.594, 7.005, 20.662], [0.312, 3.609, 16.477], [7.531, 1.81, 17.129], [4.664, 8.644, 14.38], [2.036, 0.739, 17.71]]}, "structure_after_r2SCAN": {"cell_angstrom": [10.5, 10.5, 31.0], "elements": "Si Si O O O O O Si O O Si O O O Si O O O Si O O Si Si O O O O Si O O O O Si O Si O Si O Si O O O O O Si O Si Si Si O O Si Si O O O O O O Si O O O O O Si O Si Si O Si O O O O Hf O Hf Hf Hf O O O O O O Hf Hf Hf O O O Hf Hf Hf O O O O O Hf O O O O Hf Hf O O Hf O Hf O O O Hf Hf O O O Hf Hf O O Hf O Hf Hf O Hf O Hf O O O O O O O O O O O O O O W O O W W W O O W O O O O O W O W O O O O O O O O W O O O O", "tags": "00011101010000001100100100011011000111101101111110000000010110110001011022212212211211211212211211212222111122221212121212111122212211111111222211111111111111111111111111111111", "positions_angstrom": [[7.484, 8.54, 6.309], [7.099, 0.85, 6.297], [1.597, 6.34, 5.966], [5.73, 0.538, 12.036], [5.604, 4.369, 12.23], [8.372, 10.483, 11.547], [4.735, 9.194, 8.975], [1.466, 7.915, 11.114], [6.748, 2.186, 5.431], [0.387, 0.619, 11.026], [2.865, 2.581, 6.434], [6.34, 3.605, 7.541], [8.898, 7.745, 6.355], [1.711, 3.65, 5.997], [1.023, 4.974, 6.608], [5.766, 0.5, 7.197], [2.999, 4.94, 12.657], [8.205, 4.74, 12.052], [5.43, 6.338, 6.072], [4.28, 2.982, 5.794], [7.201, 2.461, 11.108], [6.027, 9.98, 8.447], [9.657, 0.68, 8.127], [10.011, 2.952, 11.573], [5.428, 6.012, 7.687], [2.886, 7.628, 7.923], [1.308, 4.886, 8.21], [4.063, 3.944, 11.963], [1.532, 6.531, 10.289], [9.919, 5.189, 6.416], [6.689, 0.331, 9.629], [0.325, 5.283, 12.663], [6.574, 5.019, 8.324], [10.076, 2.051, 8.922], [5.82, 3.424, 6.0], [1.694, 2.771, 10.247], [7.036, 0.842, 11.111], [3.827, 2.431, 12.536], [1.768, 5.887, 13.174], [6.456, 7.503, 5.643], [3.813, 1.205, 10.27], [9.942, 5.054, 10.142], [7.07, 8.876, 7.857], [1.982, 7.414, 12.563], [6.916, 4.057, 11.327], [6.629, 4.766, 9.897], [9.771, 4.546, 11.676], [4.182, 1.005, 11.855], [9.751, 9.99, 10.796], [3.097, 2.569, 8.033], [2.08, 8.963, 5.837], [1.762, 10.338, 6.668], [2.645, 7.499, 6.319], [8.332, 1.097, 7.317], [2.472, 10.2, 8.111], [7.482, 9.965, 5.497], [10.321, 6.966, 8.367], [2.517, 8.851, 10.328], [4.007, 6.961, 5.629], [0.542, 5.83, 9.269], [8.326, 9.348, 18.496], [2.395, 1.121, 5.913], [9.449, 9.981, 9.198], [3.942, 3.836, 10.322], [0.201, 0.15, 6.997], [9.241, 6.435, 7.246], [7.943, 5.784, 7.937], [0.26, 2.114, 10.423], [3.154, 8.936, 8.845], [10.472, 8.591, 11.232], [3.161, 2.582, 9.634], [5.884, 4.93, 5.345], [5.741, 3.615, 23.725], [5.743, 7.116, 23.719], [8.269, 0.122, 23.92], [9.27, 6.422, 21.219], [8.266, 7.12, 23.916], [4.485, 0.115, 25.303], [5.296, 0.543, 21.629], [9.734, 3.618, 25.315], [3.015, 7.112, 23.91], [10.118, 6.302, 16.621], [4.079, -0.266, 20.29], [0.494, 0.128, 23.721], [0.288, 4.052, 18.979], [10.255, 0.524, 16.269], [4.486, 3.613, 25.308], [6.41, 2.214, 18.783], [0.406, -0.174, 21.665], [5.774, 1.867, 25.682], [5.365, 3.06, 14.781], [0.49, 3.616, 23.732], [9.735, 7.118, 25.304], [1.632, 7.308, 16.335], [6.493, 3.552, 21.572], [3.335, 1.861, 25.737], [10.246, 1.542, 18.528], [9.284, 0.866, 21.023], [0.526, 8.87, 25.666], [4.872, 4.823, 21.355], [1.903, 8.866, 24.198], [0.492, 7.114, 23.721], [3.019, 0.118, 23.912], [3.336, 8.863, 25.724], [5.768, 3.665, 17.504], [8.05, 9.596, 20.654], [3.086, 3.407, 21.322], [0.481, 6.841, 20.509], [8.585, 5.373, 25.736], [9.738, 0.119, 25.306], [5.745, 0.126, 23.723], [1.899, 1.866, 24.211], [1.784, 6.08, 14.763], [5.774, 8.866, 25.67], [2.806, 3.433, 19.215], [7.151, 5.368, 24.208], [5.455, 7.609, 16.244], [8.266, 3.619, 23.928], [5.181, 2.547, 20.283], [3.336, 5.368, 25.734], [2.289, 7.2, 21.143], [7.153, 8.87, 24.207], [7.771, 3.127, 19.949], [6.86, 9.246, 15.987], [3.755, 9.375, 18.621], [2.322, 5.232, 21.912], [4.483, 7.113, 25.298], [1.898, 5.363, 24.21], [8.587, 8.869, 25.734], [9.926, 2.791, 20.45], [0.525, 5.37, 25.682], [7.15, 1.869, 24.213], [1.865, 8.926, 22.072], [5.388, 0.651, 17.682], [6.648, 9.453, 21.964], [3.862, 1.887, 22.286], [1.217, 2.157, 21.322], [7.247, 6.519, 16.689], [5.682, 6.117, 19.215], [7.467, 7.492, 20.687], [8.587, 1.868, 25.742], [5.774, 5.367, 25.675], [0.526, 1.865, 25.685], [3.015, 3.614, 23.926], [8.981, 2.448, 14.862], [4.459, 7.522, 21.265], [6.91, -0.445, 17.578], [0.515, 8.742, 17.249], [6.915, 1.755, 22.172], [0.62, -0.091, 17.982], [1.709, 3.977, 17.894], [4.736, 3.961, 16.078], [9.617, 4.484, 21.402], [3.071, 3.389, 16.502], [8.668, 5.693, 17.418], [0.664, 9.878, 19.679], [3.848, 0.247, 15.322], [6.736, 0.397, 19.72], [5.654, 8.64, 18.095], [8.782, 6.016, 19.134], [3.426, 9.485, 14.276], [1.858, 8.85, 14.855], [9.454, 2.162, 16.464], [8.567, 3.896, 17.187], [7.218, 5.429, 21.982], [2.067, 5.683, 17.604], [9.579, 8.827, 21.714], [2.748, 7.903, 19.331], [3.525, 8.02, 16.75], [3.322, 10.323, 12.608], [4.828, 5.732, 15.717], [5.824, 6.482, 20.888], [0.555, 3.171, 16.571], [7.822, 1.298, 17.251], [4.785, 8.287, 14.39], [2.35, 0.256, 17.787]]}, "run_times": ["melt and quench of 2 cells with the learned potential PET-MAD, 64 runs (176 atoms): 2,266 to 5,828 s each on 4 vCPUs (AMD EPYC, Intel Xeon).", "r²SCAN relaxation, 126 runs (176 atoms): 113 to 816 s each on 16 vCPUs (AMD EPYC, Intel Xeon).", "HSE06 single point, 4 runs (176 atoms): 574 to 992 s each on 16 vCPUs (AMD EPYC, Intel Xeon).", "r²SCAN relaxation (176 atoms): 554 s on 16 vCPUs (AMD EPYC)."]}